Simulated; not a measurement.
{"formula": "SrTc2O8", "space_group": "R-3", "property": "effective masses", "method": {"name": "r²SCAN without spin–orbit coupling or phonons, as the bare bands' conductivity masses, averaged over each edge's carriers at 300 K", "program": "The DFT code and BoltzTraP2 26.3.1"}, "notes": ["A carrier's mass is the harmonic mean over directions.", "The distance to the next band is the least at one k-point, among the states within 0.1 eV of the edge.", "Coordinates of k are in the reciprocal axes of the conventional cell.", "The remaining notes are on the crystal's structure and ground state.", "The gap in r²SCAN is typically 20 to 30% too narrow, by our tests."], "caution": "Some of these results are doubtful; see the notes after them.", "values": {"electron_mass_mₑ": 3.2, "electron_masses_by_direction_mₑ": {"in the ab plane": 3.7, "along c": 2.6}, "electron_density_of_states_mass_mₑ": 6.4, "effective_density_of_conduction_states_at_300_K_per_cm3": 4.1e+20, "conduction_bottom_at": "zone-boundary point k = (0.5, 0, 0.5)", "distance_to_the_next_conduction_band_eV": 0.12, "hole_mass_mₑ": 9.0, "hole_masses_by_direction_mₑ": {"in the ab plane": 7.6, "along c": 14}, "hole_density_of_states_mass_mₑ": 22, "effective_density_of_valence_states_at_300_K_per_cm3": 2.6e+21, "valence_top_at": "near k = (0.09, 0.2, 0.45)", "distance_to_the_next_valence_band_eV": 0.0}, "structure": {"cell": {"a": 7.022, "c": 12.597}, "sites": [["Sr", "3a", 0, 0, 0], ["Tc", "6c", 0, 0, 0.337], ["O", "6c", 0, 0, 0.201], ["O", "18f", 0.0605, 0.2534, 0.6164]], "relaxed_in": "r²SCAN", "starting_structure": "a calculated one from the Alexandria database"}, "ground_state": {"method": "r²SCAN", "program": "dft", "energy_above_hull_meV_per_atom": 0, "magnetic_order": "none"}, "notes_on_the_results": {"notes": ["The valence band comes within 0.02 eV of its top at a point near k = (0.06, 0.19, 0.36) too.", "The remaining notes are on the crystal's structure and ground state.", "The crystal's relaxation began in space group P-1 with 11 atoms in the primitive cell, and ended within 0.03 Å of the higher symmetry of space group R-3."], "on_the_method": {"known_error": "We have no test on bands as narrow as its electrons' and holes', whose masses depend strongly on the functional, and whose real carriers often hop as small polarons."}}, "run_times": {"this_property": ["r²SCAN single point with band energies, 4 runs (11 atoms, 60 k-points): from 7 s (bands at 311 k-points) to 24 s (bands at 320 k-points) on 16 vCPUs, summing to 58 s.", "r²SCAN single point with band energies, 2 runs (11 atoms, 60 k-points): 7 s (bands at 1 k-point) and 20 s (bands at 77 k-points) on 4 vCPUs.", "BoltzTraP2, band interpolation and Boltzmann transport (11 atoms, 10 bands, 511 irreducible k-points): 18 s on 4 vCPUs (Intel Xeon).", "Together these used 18 vCPU-minutes."]}}